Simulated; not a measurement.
{"series": "XPS lines: Interstitial H, in a stack of monoclinic HfO₂(010) between Mo(110) electrodes with 5.6 more O per nm², by its depth", "what_changes": "its depth. The atom with the hole differs too, as each member says", "about": "These values are gathered from the members' own records, and the series may have further members that aren't given here. A pair of members is compared in the methods that have both. The methods disagree on it if two put it in opposite orders, each by more than any stated margin, and it's otherwise too close to tell if one is within that margin. Signs are counted likewise. A percentage is null where the mean size is within the margin. Agreement between methods doesn't show that they're right.", "quantities": [{"quantity": "the change that the defect makes in an atom's Mo 3d binding energy, in eV", "methods_and_checks": ["XPS binding energies by ΔSCF in VASP 6.6.1, with plane waves to 420 eV and PAW potentials, in the meta-GGA r²SCAN, the meta-GGA LAK and the GGA PBEsol, each self-consistent. A binding energy is the total energy with one core electron taken from one atom, less the ground state's, with the atoms held. The valence electrons relax about the hole. The hole is spherical and has no spin, and the other core electrons are frozen, so there are no multiplets, spin–orbit splittings, satellites or widths. The structures were relaxed beforehand in our DFT code's r²SCAN. The runs have the one k-point (¼, ¼, 0), 0.2 eV of Gaussian smearing and no spin. The electron goes to the Fermi level, so the cell stays neutral. The hole's periodic images are removed by this study's own model of a Gaussian charge between grounded plates, with the oxide's calculated optical permittivity. The metal's electrons screen the hole, partly on its own atom, whose gain is counted in the bands within about 1 eV of the Fermi level. Holes are made only in the metal and within about 5.5 Å of it, since in so small a cell a further one and its images can pull the oxide's conduction band down to the Fermi level. The defect has the lowest form that a search found near its site, from starts that were built by rule or proposed by learned potentials. It's named as it was built, and its bonds show what it became. Only a few of the added and near atoms have a hole. Most near ones were picked for a bond to an added atom or for the largest change of their potential in our DFT code, so they aren't typical. The Fermi level sets its charge. Its own images are removed by that model too, with the static permittivity and a charge that is fitted to the far atoms' levels. Each binding energy is calculated as a difference from the same line in a gas, and put on an absolute scale by the measured Mo 3d₅/₂ at 233.9 eV in Mo(C₅H₅)₂H₂ (as given in Wiebelhaus, Inorg. Chem.). A shift uses no measured value. Against measurements, this study's HSE06 values (r²SCAN's at metals) were off on average by 0.32 eV (28.4%) in 55 shifts of atoms at interfaces or defects (with the right sign in 50 of the 51 of 0.3 eV or more), 0.33 eV (12.1%) in 16 shifts between layers (with the right sign in 16 of the 16 of 0.3 eV or more) and 0.42 eV (42% of a typical shift of 1 eV) in 38 lines counted from another element's or from a metal's Fermi level. Our marks are 25% with nine right signs in ten for each of the first two groups, and 0.5 eV for the third. By those, the first misses. Without GeO₂'s values, whose miss led us to change Ge's PAW file, the first group was 0.29 eV (26.6%) off, and the first misses. 49 more measured values have no calculated one. A measured peak's assignment to a bonding is itself often inferred, and some were measured on another shell, as Ga's and Ge's 3d. As a test of the frozen core, HSE06's shifts between gas molecules were set against all-electron ΔSCF in PySCF: Mo 3d was, in one shift, 0.33 eV (7%) too large. Each value is one atom's, in one small model, and atoms of one bonding differ by a few tenths of an eV in a glass. The core is frozen but for the hole."], "members": [{"member": "interstitial H, 3.3 Å into the electrode from the electrode's outer plane at interface 1: Mo59, bonded to the added H, with bonds to ten Mo and one H", "r²SCAN": 0.0, "LAK": 0.01, "PBEsol": -0.01}, {"member": "interstitial H, 1.6 Å into the monoclinic HfO₂(010) from the electrode's outer plane at interface 1: Mo71, bonded to the added H, with bonds to ten Mo and one H", "r²SCAN": 0.08, "LAK": 0.08, "PBEsol": 0.07}], "agreement": {"margin": 0.1, "all methods": {"on_each_member's_sign": {"agree": 0, "disagree": 0, "too_close_to_tell": 2}, "on_each_pair's_order": {"agree": 0, "disagree": 0, "too_close_to_tell": 1}}, "LAK against r²SCAN": {"on_each_member's_sign": {"agree": 0, "disagree": 0, "too_close_to_tell": 2}, "on_each_pair's_order": {"agree": 0, "disagree": 0, "too_close_to_tell": 1}, "mean_difference": 0.005, "mean_absolute_difference_as_percent_of_the_mean_size": null, "mean_absolute_difference_in_changes_between_members_as_percent_of_their_mean_size": null}, "PBEsol against r²SCAN": {"on_each_member's_sign": {"agree": 0, "disagree": 0, "too_close_to_tell": 2}, "on_each_pair's_order": {"agree": 0, "disagree": 0, "too_close_to_tell": 1}, "mean_difference": -0.01, "mean_absolute_difference_as_percent_of_the_mean_size": null, "mean_absolute_difference_in_changes_between_members_as_percent_of_their_mean_size": null}}}, {"quantity": "the change that the defect makes in an atom's O 1s binding energy, in eV", "methods_and_checks": ["XPS binding energies by ΔSCF in VASP 6.6.1, with plane waves to 420 eV and PAW potentials, in the meta-GGA r²SCAN, the meta-GGA LAK and the GGA PBEsol, each self-consistent. A binding energy is the total energy with one core electron taken from one atom, less the ground state's, with the atoms held. The valence electrons relax about the hole. The hole is spherical and has no spin, and the other core electrons are frozen, so there are no multiplets, spin–orbit splittings, satellites or widths. The structures were relaxed beforehand in our DFT code's r²SCAN. The runs have the one k-point (¼, ¼, 0), 0.2 eV of Gaussian smearing and no spin. The electron goes to the Fermi level, so the cell stays neutral. The hole's periodic images are removed by this study's own model of a Gaussian charge between grounded plates, with the oxide's calculated optical permittivity. The metal's electrons screen the hole, partly on its own atom, whose gain is counted in the bands within about 1 eV of the Fermi level. Holes are made only in the metal and within about 5.5 Å of it, since in so small a cell a further one and its images can pull the oxide's conduction band down to the Fermi level. The defect has the lowest form that a search found near its site, from starts that were built by rule or proposed by learned potentials. It's named as it was built, and its bonds show what it became. Only a few of the added and near atoms have a hole. Most near ones were picked for a bond to an added atom or for the largest change of their potential in our DFT code, so they aren't typical. The Fermi level sets its charge. Its own images are removed by that model too, with the static permittivity and a charge that is fitted to the far atoms' levels. Each binding energy is calculated as a difference from the same line in a gas, and put on an absolute scale by the measured O 1s at 539.9 eV in H₂O (as given in Huang, J. Chem. Theory Comput., 20, 7990, 2024). A shift uses no measured value. Against measurements, this study's HSE06 values (r²SCAN's at metals) were off on average by 0.32 eV (28.4%) in 55 shifts of atoms at interfaces or defects (with the right sign in 50 of the 51 of 0.3 eV or more), 0.33 eV (12.1%) in 16 shifts between layers (with the right sign in 16 of the 16 of 0.3 eV or more) and 0.42 eV (42% of a typical shift of 1 eV) in 38 lines counted from another element's or from a metal's Fermi level. Our marks are 25% with nine right signs in ten for each of the first two groups, and 0.5 eV for the third. By those, the first misses. Without GeO₂'s values, whose miss led us to change Ge's PAW file, the first group was 0.29 eV (26.6%) off, and the first misses. 49 more measured values have no calculated one. A measured peak's assignment to a bonding is itself often inferred, and some were measured on another shell, as Ga's and Ge's 3d. Of the shifts in the first two groups, O's 12 were 0.50 eV (32.1%) off. As a test of the frozen core, HSE06's shifts between gas molecules were set against all-electron ΔSCF in PySCF: O 1s was, on average over 15 shifts, 0.02 eV (1%) off. Each value is one atom's, in one small model, and atoms of one bonding differ by a few tenths of an eV in a glass. The core is frozen but for the hole."], "members": [{"member": "interstitial H, 1.6 Å into the monoclinic HfO₂(010) from the electrode's outer plane at interface 1: O92, 2.6 Å from the defect's centre, with bonds to three Hf", "r²SCAN": -0.15, "LAK": -0.18, "PBEsol": -0.11}, {"member": "interstitial H, 4.1 Å into the monoclinic HfO₂(010) from the electrode's outer plane at interface 1: O92, 2.4 Å from the defect's centre, with bonds to one Hf and one Mo", "note": "With the defect, O92 lies 2.0 Å from its own site in the clean stack; the added H256 has taken the site of O92; 4 bonds beyond the defect's own atoms have formed or broken, so the changes include a rearrangement of the stack.", "r²SCAN": -1.26, "LAK": -1.34, "PBEsol": -1.1}], "agreement": {"margin": 0.1, "all methods": {"on_each_member's_sign": {"agree": 2, "disagree": 0}, "on_each_pair's_order": {"agree": 1, "disagree": 0}}, "LAK against r²SCAN": {"on_each_member's_sign": {"agree": 2, "disagree": 0}, "on_each_pair's_order": {"agree": 1, "disagree": 0}, "mean_difference": -0.055, "mean_absolute_difference_as_percent_of_the_mean_size": 7.8, "mean_absolute_difference_in_changes_between_members_as_percent_of_their_mean_size": 4.5}, "PBEsol against r²SCAN": {"on_each_member's_sign": {"agree": 2, "disagree": 0}, "on_each_pair's_order": {"agree": 1, "disagree": 0}, "mean_difference": 0.1, "mean_absolute_difference_as_percent_of_the_mean_size": 14.2, "mean_absolute_difference_in_changes_between_members_as_percent_of_their_mean_size": 10.8}}}]}